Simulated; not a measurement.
{"formula": "C19H17BrO2", "space_group": "P2_1", "property": "Bader charges", "method": {"name": "r²SCAN+rVV10, with Bader's analysis of the density", "program": "our DFT code", "known_error": "In our tests on over 100 crystals, our DFT code's and VASP's mean charges of an element differed by 0.01 e in the median, and by about 0.3 e at most, in perchlorates, where our DFT code's match a calculation with all the electrons."}, "notes": ["Sites are numbered by element in the order of the structure's list, and are given only where an element's atoms differ by 0.05 e or more.", "A Bader charge is not an oxidation state: in a salt it's usually smaller, and in an alloy it also counts how the atoms share the space.", "Our own script averages the atoms' charges, and gives any maximum of the density on a bond between two like atoms of a non-metal or metalloid to those atoms.", "The remaining notes are on the crystal's structure and ground state.", "In a crystal of molecules, the gap in r²SCAN+rVV10 was typically 35 to 45% narrower than by G₀W₀ in our tests."], "values": {"mean_charges_e": {"C": 0.09, "H": 0.05, "O": -1.17, "Br": -0.08}, "charges_of_unlike_sites_e": {"C1": -0.01, "C2": 0.04, "C3": -0.04, "C4": -0.01, "C5": -0.02, "C6": -0.03, "C7": -0.06, "C8": 0.02, "C9": -0.01, "C10": 0.04, "C11": 0.46, "C12": -0.04, "C13": 1.56, "C14": -0.05, "C15": -0.04, "C16": -0.02, "C17": -0.13, "C18": 0.01, "C19": -0.03, "H1": 0.02, "H2": 0.05, "H3": 0.08, "H4": 0.02, "H5": 0.03, "H6": 0.01, "H7": 0.07, "H8": 0.06, "H9": 0.06, "H10": -0.02, "H11": 0.07, "H12": 0.05, "H13": 0.02, "H14": 0.07, "H15": 0.01, "H16": 0.09, "H17": 0.08, "O1": -1.11, "O2": -1.22}, "mean_basin_volumes_Å3": {"C": 10.3, "H": 6.7, "O": 16.4, "Br": 37.0}}, "structure": {"cell": {"a": 5.626, "b": 8.278, "c": 16.476, "beta": 95.88}, "sites": [["C", "2a", 0.0385, 0, 0.1446], ["C", "2a", 0.0302, 0.9722, 0.4345], ["C", "2a", 0.06, 0.3622, 0.2403], ["C", "2a", 0.0268, 0.7373, 0.7135], ["C", "2a", 0.0827, 0.0724, 0.0715], ["C", "2a", 0.0507, 0.0119, 0.7642], ["C", "2a", 0.0959, 0.0826, 0.2917], ["C", "2a", 0.0814, 0.5594, 0.9974], ["C", "2a", 0.1199, 0.9732, 0.3528], ["C", "2a", 0.1932, 0.3659, 0.5659], ["C", "2a", 0.2129, 0.0176, 0.22], ["C", "2a", 0.1734, 0.4142, 0.8513], ["C", "2a", 0.2501, 0.8337, 0.325], ["C", "2a", 0.2326, 0.7649, 0.674], ["C", "2a", 0.2531, 0.0384, 0.7242], ["C", "2a", 0.3086, 0.3783, 0.4867], ["C", "2a", 0.289, 0.4714, 0.992], ["C", "2a", 0.3378, 0.3981, 0.9196], ["C", "2a", 0.3446, 0.9144, 0.6796], ["H", "2a", 0.0098, 0.595, 0.5468], ["H", "2a", 0.0236, 0.608, 0.2015], ["H", "2a", 0.0461, 0.6162, 0.0541], ["H", "2a", 0.1452, 0.2407, 0.5781], ["H", "2a", 0.1693, 0.9246, 0.4795], ["H", "2a", 0.1796, 0.3525, 0.4341], ["H", "2a", 0.2463, 0.1401, 0.0678], ["H", "2a", 0.2189, 0.3439, 0.2095], ["H", "2a", 0.2127, 0.3605, 0.7942], ["H", "2a", 0.3211, 0.4018, 0.6172], ["H", "2a", 0.3655, 0.0914, 0.2061], ["H", "2a", 0.3071, 0.6682, 0.6402], ["H", "2a", 0.3763, 0.5001, 0.478], ["H", "2a", 0.3445, 0.1537, 0.7277], ["H", "2a", 0.4568, 0.2931, 0.4865], ["H", "2a", 0.5043, 0.9362, 0.6499], ["H", "2a", 0.5014, 0.3306, 0.9163], ["O", "2a", 0.306, 0.8619, 0.2468], ["O", "2a", 0.3077, 0.7101, 0.3604], ["Br", "2a", 0.4857, 0.9523, 0.9142]], "relaxed_in": "r²SCAN+rVV10", "starting_structure": "a measured one from the Crystallography Open Database"}, "ground_state": {"method": "r²SCAN+rVV10", "program": "our DFT code", "energy_above_hull_meV_per_atom": 176, "magnetic_order": "none"}, "notes_on_the_results": {"notes": ["The remaining notes are on the crystal's structure and ground state.", "Its volume ends 8% smaller than in the measured structure from which it began. The calculation leaves out thermal and zero-point expansion."]}, "run_times": {"this_property": ["Our DFT code, r²SCAN+rVV10 single point with Bader charges (78 atoms, 60 k-points): 52 s on 16 vCPUs (AMD EPYC)."]}}